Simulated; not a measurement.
{"formula": "Li3Y(BO3)2", "space_group": "P2_1/c", "property": "dielectric response", "method": {"name": "r²SCAN perturbation theory, at 0 K", "program": "dft", "known_error": "In our tests against measurements, in r²SCAN, electronic permittivities of main-group and closed-shell compounds were typically 4% too high (65 crystals), and static ones under 20 were 4% off (85, mostly measured at room temperature)."}, "notes": ["The indices and the reflectance, at normal incidence, hold well below the gap and above the vibrations, and the polarisability is by Clausius and Mossotti's relation. A single permittivity is a mean over directions, and the single index and the reflectance follow from the mean electronic permittivity. The principal indices are listed lowest first, and the birefringence is their spread.", "Tensors have x along a and y in the plane of a and b, and a Born tensor is that of the atom at its site's listed position, with a row for each direction of the field. An element's sites are numbered in the structure's order.", "The listed frequencies are harmonic, at Γ and transverse, with each degenerate set given once. Stability away from Γ wasn't calculated.", "The remaining notes are on the crystal's structure and ground state.", "The gap in r²SCAN is typically 20 to 30% too narrow, by our tests."], "structure": {"cell": {"a": 8.618, "b": 6.38, "c": 9.989, "beta": 116.78}, "sites": [["Li", "4e", 0.1027, 0.2452, 0.4791], ["Li", "4e", 0.2065, 0.56, 0.1666], ["Li", "4e", 0.3356, 0.7209, 0.5403], ["Y", "4e", 0.3186, 0.0268, 0.3008], ["B", "4e", 0.0401, 0.6621, 0.8208], ["B", "4e", 0.4457, 0.1708, 0.1075], ["O", "4e", 0.0927, 0.7084, 0.7119], ["O", "4e", 0.121, 0.2107, 0.6921], ["O", "4e", 0.1629, 0.5573, 0.9467], ["O", "4e", 0.2941, 0.0612, 0.0604], ["O", "4e", 0.4431, 0.6781, 0.2405], ["O", "4e", 0.4889, 0.2123, 0.5142]], "relaxed_in": "r²SCAN", "starting_structure": "a calculated one from the Materials Cloud three-dimensional crystals database, as copied in the data set Massive Atomic Diversity"}, "values": {"static_permittivity": 7.56, "electronic_permittivity": 2.79, "ionic_permittivity": 4.77, "refractive_index": 1.67, "principal_refractive_indices": [1.638, 1.668, 1.703], "birefringence": 0.065, "reflectance_below_the_gap": 0.063, "electronic_polarisability_Å3_per_formula_unit": 10.9, "static_permittivity_tensor": [[8.12, 0, -0.71], [0, 7.45, 0], [-0.71, 0, 7.12]], "electronic_permittivity_tensor": [[2.89, 0, -0.03], [0, 2.68, 0], [-0.03, 0, 2.79]], "born_charges_e": [{"site": "Li1", "mean": 1.04, "tensor": [[1.0, 0.05, 0], [-0.02, 0.95, 0], [0.01, 0.1, 1.17]]}, {"site": "Li2", "mean": 1.06, "tensor": [[1.08, 0.1, -0.01], [0.07, 1.05, 0.06], [-0.04, 0.09, 1.04]]}, {"site": "Li3", "mean": 1.0, "tensor": [[0.92, 0.01, 0.02], [0.03, 0.99, -0.1], [-0.03, -0.14, 1.08]]}, {"site": "Y", "mean": 3.55, "tensor": [[3.75, -0.19, -0.02], [0.18, 3.47, -0.29], [-0.04, -0.19, 3.43]]}, {"site": "B1", "mean": 1.96, "tensor": [[2.92, -0.33, -0.13], [-0.62, 1.11, -0.62], [0.15, -0.63, 1.86]]}, {"site": "B2", "mean": 1.9, "tensor": [[1.92, 0.95, -0.03], [1.09, 1.48, -0.25], [-0.21, -0.36, 2.3]]}, {"site": "O1", "mean": -1.71, "tensor": [[-2.1, 0.14, 0.31], [0.25, -1.42, 0.36], [0.21, 0.37, -1.6]]}, {"site": "O2", "mean": -1.82, "tensor": [[-2.59, -0.61, -0.22], [-0.66, -1.56, -0.4], [-0.28, -0.35, -1.3]]}, {"site": "O3", "mean": -1.73, "tensor": [[-1.8, 0.2, -0.06], [0.26, -1.41, 0.3], [-0.08, 0.31, -1.98]]}, {"site": "O4", "mean": -1.66, "tensor": [[-1.83, -0.37, 0.03], [-0.53, -1.51, -0.04], [0.07, 0.04, -1.65]]}, {"site": "O5", "mean": -1.75, "tensor": [[-1.68, 0.42, -0.04], [0.48, -1.44, -0.11], [-0.02, -0.08, -2.14]]}, {"site": "O6", "mean": -1.84, "tensor": [[-1.59, 0.52, 0.15], [0.43, -1.71, -0.39], [0.26, -0.48, -2.21]]}], "infrared_active_frequencies_cm-1": [126, 128, 148, 164, 172, 173, 181, 194, 195, 220, 228, 231, 239, 245, 251, 264, 271, 277, 288, 290, 290, 301, 306, 312, 324, 340, 341, 355, 358, 362, 370, 387, 406, 424, 434, 441, 455, 475, 480, 530, 540, 555, 558, 573, 584, 593, 596, 624, 631, 639, 644, 666, 671, 738, 745, 749, 768, 919, 928, 957, 959, 1202, 1207, 1242, 1280, 1294, 1317, 1362, 1384], "permittivity_that_each_adds": [0.1, 0.11, 0.25, 0.01, 0.0, 0.25, 0.06, 0.22, 0.1, 0.24, 0.06, 0.0, 0.11, 0.04, 0.09, 0.03, 0.22, 0.02, 0.0, 0.05, 0.08, 0.1, 0.01, 0.25, 0.12, 0.25, 0.05, 0.13, 0.2, 0.02, 0.06, 0.19, 0.01, 0.1, 0.1, 0.0, 0.19, 0.19, 0.06, 0.08, 0.0, 0.04, 0.01, 0.01, 0.05, 0.0, 0.0, 0.0, 0.0, 0.01, 0.01, 0.0, 0.0, 0.03, 0.04, 0.02, 0.01, 0.0, 0.0, 0.0, 0.0, 0.01, 0.08, 0.07, 0.0, 0.0, 0.15, 0.04, 0.0], "other_optical_frequencies_cm-1": [89, 109, 127, 142, 147, 155, 162, 179, 180, 187, 199, 205, 214, 225, 230, 237, 238, 258, 264, 276, 284, 288, 289, 290, 303, 307, 317, 323, 328, 334, 336, 344, 362, 372, 405, 406, 424, 438, 444, 455, 493, 495, 529, 531, 538, 560, 582, 584, 603, 609, 621, 626, 647, 650, 667, 678, 737, 758, 763, 769, 921, 925, 960, 963, 1191, 1218, 1255, 1281, 1303, 1318, 1348, 1389], "highest_polar_longitudinal_frequency_cm-1": 1429}, "ground_state": {"method": "r²SCAN", "program": "dft", "energy_above_hull_meV_per_atom": 0, "magnetic_order": "none"}, "notes_on_the_results": {"notes": ["Of the 4.77 that the ions add to the mean permittivity, 0.25 comes from the vibration at 340 cm⁻¹ (kinetic energy 48% Li and 44% O). The lowest vibration that adds 0.1 or more is at 128 cm⁻¹ (47% Y and 43% O), and adds 0.11. The polar vibrations' mean frequency, weighted by what each adds and taken over inverse squares, is 260 cm⁻¹. That leaves out those under 128 cm⁻¹, which together add only 0.10.", "The lowest optical vibration's kinetic energy is 51% Y and 36% O, and the highest one's 73% B and 27% O.", "The structure's symmetry forbids piezoelectricity."]}, "run_times": {"this_property": ["r²SCAN DFPT Γ-point phonons, permittivity and Born charges with their ground state (48 atoms, 24 k-points, further k-points of its own for the field's response): 2.8 min on 16 vCPUs (Intel Xeon)."]}}